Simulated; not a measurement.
{"formula": "Y2TeS2", "space_group": "Immm", "property": "lattice thermal conductivity", "of": {"temperature_K": 600}, "method": {"name": "the phonons' Boltzmann equation with three-phonon, four-phonon and isotope scattering, and wave-like tunnelling between branches, on forces from r²SCAN+rVV10", "program": "The DFT code, phono3py 4.13 and FourPhonon 1.3, with our own scripts for the force constants", "known_error": "In our tests near 300 K, some in PBEsol, crystals that were too anharmonic for this method or had imaginary modes came out at 0.3 to 4 times the measured value."}, "notes": ["Te and S are ordered here on sites with like surroundings, over which a real sample may mix them at random. The conductivity is the ordered model's. Scattering by disorder is left out, so the disordered alloy's may be several times lower, above all where it mixes unlike masses.", "Wavevectors q are in the reciprocal axes of the conventional cell.", "The values leave out spin–orbit coupling.", "The remaining notes are on the crystal's structure and ground state.", "The gap in r²SCAN+rVV10 is typically 20 to 30% too narrow, by our tests.", "With spin–orbit coupling a gap in r²SCAN+rVV10 is usually too narrow, so it needn't be nearer the real one than the gap without."], "caution": "Some of these results are doubtful; see the notes after them.", "values": {"conductivity_W_per_m_K": null}, "structure": {"cell": {"a": 4.179, "b": 5.343, "c": 13.375}, "sites": [["Y", "4i", 0, 0, 0.1668], ["Te", "2b", 0, 0.5, 0.5], ["S", "4j", 0.5, 0, 0.2981]], "relaxed_in": "r²SCAN+rVV10", "starting_structure": "a calculated one from the Materials Project"}, "ground_state": {"method": "r²SCAN+rVV10", "program": "dft", "energy_above_hull_meV_per_atom": 15, "magnetic_order": "none"}, "notes_on_the_results": {"notes": ["The conductivity isn't settled, since at 600 K the calculated widths of its phonons are on average 10.0% of their frequencies, and we trust this perturbation theory only up to 8%. Without four-phonon scattering, whose calculated rates are unsure once they are so high, the mean width would be 2.0%. The fitted force constants give no imaginary phonon.", "The solution itself came to 2.08 W/(m K), as a mean over directions. That and the figures below may be far off, and count as no values. In our tests, crystals that were too anharmonic mostly came out at 0.4 to 0.9 times their measured conductivities, but CuI at 4 times. The force constants were fitted to the forces in 138 randomly displaced supercells, with Born charges found by perturbation theory with r²SCAN.", "By direction, the solution came to 2.28 W/(m K) along a, 2.49 along b and 1.46 along c.", "The heat capacity is 1.36 MJ/(m³ K). In displacements as large as classical thermal motion's, the cubic forces are 25% of the harmonic ones. The strongest bonds set that figure, which says little of a loosely held atom. Over all the modes, most of which carry little heat, the phonons' widths are on average 10.0% of their frequencies, and would be 2.0% without four-phonon scattering. Four-phonon collisions make 33% of the scattering of those that carry the heat.", "Half of the heat is carried by phonons below 65 cm⁻¹, and nine tenths below 175, in a spectrum that reaches 366 and whose widest gap runs from 190 to 211. Half is carried by free paths of over 9.2 nm, in modes that hold 3.6% of the heat capacity. Half is carried by phonons that are faster than 2.4 km/s, and half by those that live longer than 4.0 ps. These medians follow whichever modes still carry the heat, so more scattering can raise them.", "By frequency, in steps of 50 cm⁻¹ from zero, the shares of the heat are 36, 40, 11, 4, 2 and 3%, with 3% above 300. By branch, counted from the lowest at each wavevector, the first 6 carry 4, 39, 19, 14, 6 and 3%, and the other 9 together 15%.", "These are the 8 modes with the largest shares of the heat on this mesh of 2,550 wavevectors, each with its number of equivalent wavevectors, its frequency, speed and lifetime, and their joint share: branch 2 at q = (0, 1/15, 0), ×2, 11 cm⁻¹, 2.5 km/s, 520 ps, 5.8%; branch 2 at q = (1/17, 0, 1/5), ×4, 17 cm⁻¹, 2.4 km/s, 160 ps, 3.2%; branch 1 at q = (0, 1/15, 0), ×2, 6 cm⁻¹, 1.6 km/s, 400 ps, 1.7%; branch 3 at q = (0, 0, 1/5), ×2, 20 cm⁻¹, 4.0 km/s, 44 ps, 1.6%; branch 2 at q = (0, 2/15, 0), ×2, 21 cm⁻¹, 2.4 km/s, 140 ps, 1.1%; branch 2 at q = (1/17, 1/15, 0), ×4, 19 cm⁻¹, 2.5 km/s, 49 ps, 1.0%; branch 3 at q = (1/17, 0, 0), ×2, 23 cm⁻¹, 4.8 km/s, 16 ps, 0.8%; branch 2 at q = (1/17, 1/15, 2/5), ×8, 30 cm⁻¹, 2.7 km/s, 20 ps, 0.8%. The modes nearest Γ also stand for the longer waves that the mesh misses, so their shares, and those of the lowest frequencies, depend on the mesh. The four-phonon rates are sampled at random, so the lifetime and share of a mode that is scattered mostly that way can be far off.", "It would be 98% higher without four-phonon scattering, the same with one isotope of each element, and 1% higher by relaxation times. The rise without four-phonon scattering is more than those collisions' share suggests, partly since it rests on modes with little other scattering, which are sampled coarsely. Tunnelling between modes gives 8% of it, or 0.16 W/(m K), which is left out of the shares of the heat above. Our own correction for the longest sound waves, which phono3py's mesh samples poorly, gives 6% of the conductivity. In grains of 100 nm, whose walls scatter every phonon, it is 1.66 W/(m K), or 80% as much. That includes 0.16 W/(m K) of tunnelling, which was calculated again with the walls' scattering added to the modes' widths. Of the heat in those grains, tunnelling aside, half is carried below 74 cm⁻¹ and nine tenths below 229, and the lowest three branches carry 54%. With tunnelling, the conductivity within such a grain is 1.96 W/(m K) along a, 1.88 along b and 1.13 along c. Tunnelling isn't calculated again for the mean values without four-phonon scattering and with one isotope of each element, but is held at 0.16 W/(m K).", "By the fitted force constants, the lowest optical mode at Γ is 38 cm⁻¹, moving the atoms mostly along b, with 65% of its kinetic energy on Te and 27% on Y; and the lowest mode of the waves that double the cell, at q = (1/2, 1/2, 0), is 17 cm⁻¹, moving the atoms mostly along b, with 100% of its kinetic energy on Te. Under 40 cm⁻¹ the fit can be off by tens of cm⁻¹, and can hide a weak instability. A mode can be low because its atoms are heavy, so these shares needn't show which atom is held most loosely.", "At 600 K its phonons are strongly damped. Heat then also shifts their frequencies, which is left out, and can change the value by a third or more.", "A separate calculation of its harmonic spectrum, by frozen waves, found no imaginary mode at its own wavevectors."]}, "run_times": {"this_property": ["Drawing of randomly displaced supercells: 1 s on 4 vCPUs (AMD EPYC).", "r²SCAN+rVV10 single point, 102 runs: from 6 s (25 atoms, 12 k-points) to 24 s (30 atoms, 3×3×3 k-mesh) on 16 vCPUs, summing to 18 min.", "r²SCAN+rVV10 single point, 40 runs: from 14 s (20 atoms, 12 k-points) to 26 s (25 atoms, 9 k-points) on 4 vCPUs (AMD EPYC), summing to 12 min.", "r²SCAN DFPT permittivity and Born charges with their ground state (5 atoms, 120 k-points, further k-points of its own for the field's response): 33 s on 4 vCPUs (AMD EPYC).", "phono3py and FourPhonon, phonon Boltzmann transport with three-phonon scattering and randomly sampled four-phonon processes, after a fit of force constants to given forces (5 atoms, 2,550 three-phonon q-points): 5.7 min on 16 vCPUs (Intel Xeon).", "Together these used 7.2 vCPU-hours."]}}